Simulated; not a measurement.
{"formula": "SrMoO3", "space_group": "P-1", "property": "band gap and magnetic moments under pressure", "method": {"name": "r²SCAN+U (U = 2.7 eV on Mo), from cells of slightly less and more volume with the shape and atoms relaxed, at 0 K", "program": "dft", "known_error": "In our tests of r²SCAN on nine mostly stiff crystals without moments, the gap's dE/d ln V was on average 1.0 eV from the measured one and its dE/dP 7 meV per GPa, though a soft crystal's error per GPa can be many times that, and those tests say nothing of a magnet's slopes."}, "notes": ["The remaining notes are on the crystal's structure and ground state.", "The gap in r²SCAN+U may be too narrow, but a U on Mo or W can also open a gap in a crystal that is really a metal.", "r²SCAN+U can choose the wrong magnetic order, or give one to a crystal that really has none.", "With a U, an order of the d orbitals can distort a crystal far more than it really does."], "caution": "Some of these results are doubtful; see the notes after them.", "values": {"gap_slope_with_pressure_meV_per_GPa": null, "gap_slope_with_log_volume_eV": null, "least_direct_gap_slope_with_log_volume_eV": null, "log_moment_slope_with_log_volume": null, "hydrostatic_bulk_modulus_GPa": null}, "structure": {"cell": {"a": 5.613, "b": 5.619, "c": 5.651, "alpha": 119.44, "beta": 91.23, "gamma": 118.53}, "sites": [["Sr", "2i", 0.2481, 0.4991, 0.7471], ["Mo", "1a", 0, 0, 0], ["Mo", "1f", 0.5, 0, 0.5], ["O", "2i", 0.2064, 0.9775, 0.271], ["O", "2i", 0.2263, 0.4911, 0.2843], ["O", "2i", 0.3131, 0.0542, 0.8034]], "relaxed_in": "r²SCAN+U (U = 2.7 eV on Mo)", "starting_structure": "a calculated one from the Alexandria database"}, "ground_state": {"method": "r²SCAN+U", "program": "dft", "energy_above_hull_meV_per_atom": 0, "band_gap_eV": 1.01, "magnetic_order": "antiferromagnetic"}, "notes_on_the_results": {"notes": ["Under pressure the cell's shape doesn't follow smoothly, so the numbers that follow may be far off, and don't count as results. With 2% less and more volume (steps of 0.02 in ln V), and the shape and atoms relaxed, in the same magnetic order, the pressure changes by +10.91 and −13.19 GPa, which is a bulk modulus of 603 GPa. Each 1% of volume changes a by 0.39%, b by 0.95% and c by −0.72%, and the angles too. The r²SCAN+U gap changes by −59 meV when squeezed and by −77 meV when stretched. Those make no single slope. The squeezed side alone gives a dE/d ln V of 2.93 eV and the stretched side −3.86, and neither counts as a result. The least direct gap changes by −21 meV when squeezed and by −126 meV when stretched. Those make no single slope. The squeezed side alone gives a dE/d ln V of 1.05 eV and the stretched side −6.31, and neither counts as a result. The integral of the spin density's size, which is 0.37 μB per atom, changes by −0.70% when squeezed and by +0.74% when stretched, so d ln m/d ln V is 0.36.", "Its elastic constants didn't settle whether the structure is mechanically stable, and these results are for it with its symmetry kept.", "The remaining notes are on the crystal's structure and ground state.", "The crystal's relaxation began in space group C2/m with 10 atoms in the primitive cell, and didn't keep that symmetry."]}, "run_times": {"this_property": ["r²SCAN+U relaxation in a fixed cell, 11 runs (20 atoms, 150 k-points, spin-polarised): from 26 s (1 step) to 1.9 min (9 steps) on 16 vCPUs (AMD EPYC), summing to 15 min.", "r²SCAN+U single point with band energies, 3 runs (20 atoms, 150 k-points, bands at 84 k-points, spin-polarised): 25 to 44 s each on 16 vCPUs (AMD EPYC), summing to 1.8 min.", "Together these used 4.4 vCPU-hours."]}}